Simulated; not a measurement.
{"formula": "Sr2CuGe2O7", "space_group": "P-42_1m", "property": "band gap", "method": {"name": "HSE06, without phonons or spin–orbit coupling", "program": "dft", "known_error": "In our tests on nine magnetic oxides of copper, HSE06's gap was always wider than the measured one, by 1.4 eV on average."}, "notes": ["Excitations within a partly filled d shell can absorb light far below this gap.", "Coordinates of k are in the reciprocal axes of the conventional cell.", "The remaining notes are on the crystal's structure and ground state.", "r²SCAN can choose the wrong magnetic order, or give one to a crystal that really has none."], "structure": {"cell": {"a": 8.295, "c": 5.209}, "sites": [["Sr", "4e", 0.1652, 0.6652, 0.4906], ["Cu", "2a", 0, 0, 0], ["Ge", "4e", 0.3595, 0.8595, 0.033], ["O", "2c", 0, 0.5, 0.8281], ["O", "4e", 0.3656, 0.8656, 0.7025], ["O", "8f", 0.0852, 0.1809, 0.8131]], "relaxed_in": "r²SCAN", "starting_structure": "a calculated one from the Materials Project"}, "values": {"band_gap_eV": 3.81, "gap_type": "direct", "valence_top_at": "Γ", "conduction_bottom_at": "Γ", "least_direct_gap_eV": 3.81, "sizes_of_the_largest_moments_within_atomic_spheres_μB": {"Cu": 0.77}}, "ground_state": {"method": "r²SCAN", "program": "dft", "energy_above_hull_meV_per_atom": 49, "band_gap_eV": 1.17, "magnetic_order": "antiferromagnetic"}, "notes_on_the_results": {"notes": ["The conduction bands are as low at a point near k = (0, 0, 0.18), to within 0.01 eV."]}, "run_times": {"this_property": ["HSE06 single point with band energies (24 atoms, 36 k-points, bands at 4 k-points, spin-polarised): 76 s on 16 vCPUs (AMD EPYC)."]}}